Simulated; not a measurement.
{"formula": "Cs2NaMnF6", "space_group": "I4/mmm", "property": "magnetic ordering temperature, exchange couplings and magnons", "method": {"name": "r²SCAN+U (U = 1.7 eV on Mn) fit to collinear orders' energies, with a classical Monte Carlo", "program": "The DFT code and UppASD 6.0.2", "known_error": "On oxides and fluorides with a U it was mostly too low, and came within a quarter of the measured ordering temperature for 7 of 9 in our first test but only 1 of 11 in a second, where it gave 0.1 to 2 times the measured one, and it was far too high for a ferromagnetic iodide."}, "notes": ["These values belong to the calculated collinear order, which may well not be the real one, and another order would have others.", "The couplings are from the energies of collinear orders, with the relaxed crystal held. 14 runs were made, in cells of up to 40 atoms. The k-meshes have 16 to 36 points.", "The Curie–Weiss temperature is much rougher than an ordering temperature, and can have the wrong sign where couplings compete.", "A coupling's neighbours are the number of such pairs that an atom of its first site has, on average.", "With the same couplings, quantum spins S would have mean-field and Curie–Weiss temperatures (S + 1)/S times as large as these classical ones.", "With a U the couplings and magnons may still be too strong. Classical spins order too low, which can hide that in the temperature.", "The remaining notes are on the crystal's structure and ground state.", "In our tests on five chlorides and bromides, the gap in r²SCAN with a U was up to 1.5 eV too narrow. We have tested no fluoride, whose gap may be several eV too narrow.", "r²SCAN+U can choose the wrong magnetic order, or give one to a crystal that really has none.", "With a U, an order of the d orbitals can distort a crystal far more than it really does."], "caution": "Some of these results are doubtful; see the notes after them.", "structure": {"cell": {"a": 6.114, "c": 8.894}, "sites": [["Cs", "4d", 0, 0.5, 0.25], ["Na", "2a", 0, 0, 0], ["Mn", "2b", 0, 0, 0.5], ["F", "4e", 0, 0, 0.26], ["F", "8h", 0.2824, 0.2824, 0]], "relaxed_in": "r²SCAN+U (U = 1.7 eV on Mn)", "starting_structure": "a calculated one from the Materials Project"}, "values": {"curie_temperature_K": 0.76, "mean_field_temperature_K": 1.1, "curie_weiss_temperature_K": 1.1, "model_keeps_the_order": true, "magnon_bandwidth_meV": 0.41, "spin_wave_stiffness_meV_Å2": 0.71, "exchange_stiffness_pJ_per_m": 0.01, "mean_spins_with_what_they_induce_μB": {"Mn": 4.0}, "chief_couplings": [{"pair": "Mn–Mn", "distance_Å": 6.11, "neighbours": 4, "J_meV": -0.03}, {"pair": "Mn–Mn", "distance_Å": 6.2, "neighbours": 8, "J_meV": 0.05}, {"pair": "Mn–Mn", "distance_Å": 8.65, "neighbours": 4, "J_meV": 0.0}, {"pair": "Mn–Mn", "distance_Å": 8.89, "neighbours": 2, "J_meV": -0.01}]}, "ground_state": {"method": "r²SCAN+U", "program": "dft", "energy_above_hull_meV_per_atom": 0, "magnetic_order": "ferromagnetic", "kind_of_order_is_decided_in_this_method": false}, "notes_on_the_results": {"notes": ["They are fitted to E = −Σ J e·e over pairs of unit vectors, so a positive J favours parallel spins. There are 4 couplings, out to 8.9 Å, which take in those of longer bonds. The fit misses the energies by 0.00 meV per spin, where those energies span 0.41 meV per spin.", "All of one atom's couplings add up to: Mn +0.29 meV.", "In the model this order is stable against every small turn, so no spiral, canting or other order lies lower.", "Couplings that oppose this order cancel 31% of those that favour it. The Monte Carlo's figure is sensitive to errors in that share.", "The magnons are from linear spin-wave theory without anisotropy. Their stiffness is the geometric mean of three principal values that run from 0.44 to 1.8 meV Å².", "The remaining notes are on the crystal's structure and ground state.", "The crystal's relaxation began in space group Fm-3m with 10 atoms in the primitive cell, and didn't keep that symmetry.", "The magnetic order is undecided, since the lowest states are too close to rank with confidence.", "The gap depends on the order: in r²SCAN+U and on the same k-points, another state, with opposed spins and no net moment, has a gap that is 0.15 eV wider."]}, "run_times": {"this_property": ["r²SCAN+U single point, 10 runs (spin-polarised): from 15 s (20 atoms, 36 k-points) to 38 s (40 atoms, 16 k-points) on 4 vCPUs (AMD EPYC), summing to 4.0 min.", "r²SCAN+U single point, 4 runs (40 atoms, spin-polarised): from 12 s to 18 s (both of those: 18 k-points) on 16 vCPUs (AMD EPYC), summing to 56 s.", "UppASD, classical Heisenberg Monte Carlo temperature scan with the model's ground state and spin waves (1 spin and 9 couplings per cell, supercells of some thousands of spins): 19 s on 16 vCPUs (AMD EPYC).", "Together these used 36 vCPU-minutes."]}}